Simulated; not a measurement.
{"formula": "BaNiAl4", "space_group": "Pmma", "property": "electric field gradients and quadrupole couplings", "method": {"name": "r²SCAN", "program": "our DFT code", "known_error": "In our tests on 74 crystals, 83 quadrupole couplings of various elements lay typically 10% from the measured ones, and within 25% four times in five, though small ones can be far off."}, "notes": ["The gradients are for atoms at rest. Vzz is the tensor's principal value of largest size. A coupling is the size of eQVzz/h, for the isotope's tabulated quadrupole moment Q (Stone, IAEA, INDC(NDS)-0833, 2021). A site's number counts its element's sites in the structure's order.", "The gradient at Ni is less sure than the known error says. In our repeats of gradients over 0.3 × 10²¹ V/m² that passed our other checks, our DFT code's and VASP's sizes differed by over a quarter at 17 of 48 sites of Ni and 12 of 44 of Ir, against 4% of all others."], "caution": "Some of these results are doubtful; see the notes after them.", "structure": {"cell": {"a": 7.771, "b": 4.002, "c": 8.016}, "sites": [["Ba", "2e", 0.25, 0, 0.4144], ["Ni", "2e", 0.25, 0, 0.8484], ["Al", "2a", 0, 0, 0], ["Al", "2f", 0.25, 0.5, 0.0567], ["Al", "4j", 0.0745, 0.5, 0.761]], "relaxed_in": "r²SCAN", "starting_structure": "a calculated one from the Alexandria database"}, "values": {"sites": {"Ba": {"Vzz_1e21_V_per_m2": -6.58, "asymmetry": 0.4, "isotope": "137Ba", "quadrupole_coupling_size_MHz": 37.5, "highest_NQR_line_MHz": 19.3}, "Ni": {"Vzz_1e21_V_per_m2": -1.33, "asymmetry": 0.55, "isotope": "61Ni", "quadrupole_coupling_size_MHz": 5.2, "highest_NQR_line_MHz": 2.73}, "Al1": {"Vzz_1e21_V_per_m2": -4.61, "asymmetry": 0.42, "Vzz_axis": "towards a neighbouring Ni", "isotope": "27Al", "quadrupole_coupling_size_MHz": 16.4, "highest_NQR_line_MHz": 4.75}, "Al2": {"Vzz_1e21_V_per_m2": -0.64, "asymmetry": 0.47, "Vzz_axis": "along c", "isotope": "27Al", "quadrupole_coupling_size_MHz": 2.28, "highest_NQR_line_MHz": 0.659}, "Al3": {"Vzz_1e21_V_per_m2": 1.57, "asymmetry": 0.47, "Vzz_axis": "at 87° to its shortest bond (to Ni)", "isotope": "27Al", "quadrupole_coupling_size_MHz": 5.55, "highest_NQR_line_MHz": 1.6}}}, "ground_state": {"method": "r²SCAN", "program": "our DFT code", "energy_above_hull_meV_per_atom": 24, "magnetic_order": "none"}, "notes_on_the_results": {"notes": ["By Löwdin's projections, Al1's p orbital along the axis of Vzz holds 0.87 electrons, and the two across it 0.66 each on average; Al2's p orbital along the axis of Vzz holds 0.77 electrons, and the two across it 0.73 each on average; Al3's p orbital along the axis of Vzz holds 0.69 electrons, and the two across it 0.76 each on average. These counts move charge from anions to cations, so they compare only between sites with like neighbours, and to about 0.03 electron. In our tests such counts followed large changes of a gradient, but not always those of about 10%.", "At Ba and Ni, a coarser mesh of k-points may change the gradient by up to a quarter, or by 0.04 × 10²¹ V/m² where it is small."]}, "run_times": {"this_property": ["Our DFT code, r²SCAN single point with electric field gradients, 2 runs (12 atoms): 7 s (360 k-points) and 12 s (784 k-points) on 16 vCPUs (AMD EPYC).", "Our DFT code, r²SCAN single point (12 atoms, 360 k-points): 9 s on 16 vCPUs (AMD EPYC).", "Together these used 7.5 vCPU-minutes."]}}